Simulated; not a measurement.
{"formula": "MoCrAs3", "space_group": "C2/m", "property": "orbital make-up of the electronic states", "method": {"name": "r²SCAN, with Löwdin's projections of the states", "program": "our DFT code", "known_error": "In our tests on 61 crystals, our DFT code and VASP agreed within 0.05 eV on a centre and 1 point on a share nine times in ten, but another choice of orbitals often changes a share by 10 to 60% of itself, and typically moves a centre by 0.1 eV, or by 0.3 for an early metal's d and 0.7 for a metal's p."}, "notes": ["Our DFT code projects the states on free atoms' orbitals, made orthogonal by Löwdin's method, and our own script averages over energy, so counts and shares are approximate.", "A shell's centre is the mean energy of the middle 80% of its filled states, over all its element's atoms, and its marks are the means around their 10% and 90% points. Its count includes its share of the bonds, so a formally empty shell has one too.", "Energies are from the Fermi level, and states are counted down to −17 eV. A shell may have gaps between its marks, so its centre is a mean and needn't be a level. Weight in a distant band can pull a mark far out, and the centre too.", "Densities of states are of both spins, and are converged to about 5%, except beside narrow peaks and in dips. Those at the Fermi level are averaged over about 0.1 eV, so beside a steep edge they take in its tail.", "The rest of the states lies in shells that aren't named, such as most elements' outer s, or in no orbital, as between the atoms. Most metals' empty p shells aren't projected on, so their neighbours' counts and shares take in part of that weight.", "The remaining notes are on the crystal's structure and ground state.", "r²SCAN puts the magnetic metals Cr, Fe and Co too low in energy beside many of their compounds, so one that has been made can seem unstable, most of all where that element is among its competing phases.", "r²SCAN can give a metal moments that are too large, or that the real one lacks, and can choose the wrong order."], "caution": "The crystal's structure or ground state is in some doubt; see the notes after the results.", "values": {"filled_shells": {"Mo 4d": {"electrons_per_atom": 5.4, "centre_eV": -2.63, "lower_mark_eV": -6.7, "upper_mark_eV": -0.6}, "Cr 3d": {"electrons_per_atom": 5.1, "centre_eV": -2.2, "lower_mark_eV": -5.3, "upper_mark_eV": -0.7}, "As 4s": {"electrons_per_atom": 1.6, "centre_eV": -11.19, "lower_mark_eV": -13.0, "upper_mark_eV": -7.1}, "As 4p": {"electrons_per_atom": 3.4, "centre_eV": -3.46, "lower_mark_eV": -6.4, "upper_mark_eV": -1.2}}, "states_at_the_fermi_level_per_eV_per_atom": 0.45, "mean_states_per_eV_per_atom_in_ranges_from_the_fermi_level": {"−1.5 to 0 eV": 0.6, "−0.3 to 0 eV": 0.49, "0 to 0.3 eV": 0.46, "0 to 1.5 eV": 0.46}, "shares_at_the_fermi_level_percent": {"As 4p": 33, "Cr 3d": 32, "Mo 4d": 30, "As 4s": 3, "the rest": 3}, "states_at_the_fermi_level_per_eV_per_atom_of_its_element": {"Mo 4d": 0.67, "Cr 3d": 0.71, "As 4s": 0.02, "As 4p": 0.24}}, "structure": {"cell": {"a": 13.286, "b": 3.269, "c": 9.752, "beta": 126.29}, "sites": [["Mo", "4i", 0.1463, 0, 0.3661], ["Cr", "4i", 0.2491, 0, 0.1396], ["As", "4i", 0.0968, 0, 0.8253], ["As", "4i", 0.3762, 0, 0.4572], ["As", "4i", 0.3944, 0, 0.8683]], "relaxed_in": "r²SCAN", "starting_structure": "a calculated one, made by putting other elements into a structure from the Materials Project or the Crystallography Open Database and relaxing it with the learned potential PET-OMat"}, "ground_state": {"method": "r²SCAN", "program": "our DFT code", "energy_above_hull_meV_per_atom": 88, "magnetic_order": "antiferromagnetic"}, "notes_on_the_results": {"notes": ["Within 1.5 eV of the Fermi level the density of states, per eV and atom and averaged over about 0.1 eV, is highest (0.78) at −1.00 eV. Within 1.5 eV of the Fermi level it is lowest (0.37) at +0.60 eV.", "The remaining notes are on the crystal's structure and ground state.", "In its magnetic order, a distortion shifts atoms by up to 0.03 Å, which is averaged out in the structure that is given."]}, "run_times": {"this_property": ["Our DFT code, r²SCAN single point with density of states (20 atoms, 180 k-points, 990-point k-mesh for the density of states, spin-polarised): 3.3 min on 16 vCPUs (AMD EPYC)."]}}